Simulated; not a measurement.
{"formula": "La4Ag", "space_group": "I4/m", "property": "optical response and colour of a metal", "method": {"name": "r²SCAN", "program": "dft", "known_error": "In our tests on 21 metals, its reflectance near 633 nm missed the measured one by 4 percentage points in the median, but by 19 to 28 in copper, TiN and AuAl₂, and in an earlier test by 38 in VN."}, "notes": ["The spectrum is that of independent particles, without local fields or spin–orbit coupling. The free electrons' damping isn't calculated, but taken as 0.1 eV. The transitions between bands are smeared by 0.1 eV, and their lifetimes, which would smooth peaks and dips, are left out.", "r²SCAN puts the filled d bands of Ag too high, so any transitions from them begin too low, in a true metal by some tenths of an eV. r²SCAN misplaces the f levels of La, so the transitions from or to them are unreliable."], "caution": "Some of these results are doubtful; see the notes after them.", "values": {"unscreened_plasma_energy_of_free_electrons_eV": null, "reflectance_percent": null, "colour_CIELAB": null}, "structure": {"cell": {"a": 9.399, "c": 3.871}, "sites": [["La", "8h", 0.2314, 0.4225, 0], ["Ag", "2a", 0, 0, 0]], "relaxed_in": "r²SCAN", "starting_structure": "a calculated one from the Alexandria database"}, "ground_state": {"method": "r²SCAN", "program": "dft", "energy_above_hull_meV_per_atom": 0, "magnetic_order": "antiferromagnetic"}, "notes_on_the_results": {"notes": ["The DFT code's run for the spectrum lost most of the crystal's weak moments, so these figures aren't those of its magnetic state. They aren't given as values.", "The free electrons' plasma energy is 3.11 eV (3.0 across c and 3.4 along c). The plasmon is given for light polarised along c, where the crystal conducts best. With the transitions between bands, the lowest plasmon lies at 10.30 eV, where that polarisation's ε₁ rises through zero and ε₂, with the free electrons' part, is 0.84.", "The transitions between bands give a mean ε₂ of 101 at 0.5 eV, 45 at 1 eV, 20 at 2 eV, 7.7 at 3 eV and 3.3 at 5 eV. For light polarised along c, their ε₂ is already over 1 at 0.3 eV, the lowest energy that is looked at, so no onset is given. A clear window, in which it stays under 1 just above the plasmon, is looked for only where the plasmon lies under 5 eV.", "At 633 nm (1.96 eV) the mean ε is −13 + 21i, so that −ε₁/ε₂ is 0.61, and a flat surface reflects 68%, as a mean over polarisations. By axis it reflects 69% across c and 67% along c, a contrast of 2 points.", "It reflects 65% at 450 nm, 68% at 550 nm and 68% at 650 nm. In daylight that is a lightness L* of 86, with a* = −1 (red is positive and green negative) and b* = 3 (yellow is positive and blue negative), for a chroma of 3.", "An opaque piece absorbs 32% of sunlight (AM1.5G), and a free film 10 nm thick, with its ε averaged over directions, would pass 24% of daylight.", "A sphere of it in water, far smaller than the wavelength, has a cross-section for absorption, in μm² for each μm³, of 19 from 400 to 700 nm and 4.2 from 700 to 1350 nm, as means over photon energy. Between 0.5 and 5 eV its most prominent peak is at 4.67 eV, where it is 157 and ε is −3.4 + 2.9i for the polarisation that absorbs most. The sphere's plasmon needs ε₁ near −3.5 and a small ε₂.", "From 800 to 2500 nm the transitions between bands give a mean ε₂ of 49. Within that range their ε₂ is 101 at 0.5 eV, 61 at 0.75 eV, 45 at 1 eV, 35 at 1.25 eV and 29 at 1.5 eV.", "Between 0.3 and 8 eV, ε₁ has opposite signs for two polarisations over no range that is 0.05 eV wide, so it isn't hyperbolic.", "The remaining notes are on the crystal's structure and ground state.", "Only some starts reach its moments, and DFT often gives such a metal moments that the real one lacks, so this one's may not be real."]}, "run_times": {"this_property": ["r²SCAN single point with independent-particle optics (5 atoms, 648 k-points, 94 empty bands, k·p interpolation between the k-points, spin-polarised): 18 min on 16 vCPUs (AMD EPYC)."]}}